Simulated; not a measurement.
{"formula": "Sr8As2N3", "space_group": "C2/m", "property": "magnetic ground state among collinear orders", "method": {"name": "r²SCAN+rVV10", "program": "dft", "known_error": "On metals with no moment on V to Ni or in an f shell in our tests, it told rightly whether a magnet has a net moment or is an antiferromagnet in 4 of 7, gave moments to 7 of 18 that have no magnetic order, and made weak magnets' moments several times too large. Its competing phases and elements may have used any of our builds. Put on one zero, their energies agreed within 0.13 meV per atom in nine of ten, but about one magnetic run in fifty ended in another state."}, "notes": ["The moments are spins alone, and a site's is that within a sphere whose radius is about 0.4 of its atom's shortest bond.", "The polarisation is averaged over about 0.1 eV.", "r²SCAN+rVV10 can give a metal moments that are too large, or that the real one lacks, and can choose the wrong order."], "caution": "Some of these results are doubtful; see the notes after them.", "values": {"magnetic_order": "ferromagnetic", "kind_of_order_is_decided_in_this_method": false, "net_moment_μB_per_formula_unit": 0.86, "magnetisation_T": 0.027, "site_moments_μB": {"As": 0.03}, "spin_polarisation_at_fermi_level_percent": 57, "list_of_orders": [{"order": "parallel spins", "energy_meV_per_magnetic_atom": 0}, {"order": "no moments", "energy_meV_per_magnetic_atom": 27}]}, "structure": {"cell": {"a": 15.06, "b": 7.785, "c": 6.76, "beta": 108.68}, "sites": [["Sr", "4i", 0.0947, 0, 0.4015], ["Sr", "4i", 0.3942, 0, 0.5492], ["Sr", "8j", 0.103, 0.2294, 0.8964], ["As", "4i", 0.262, 0, 0.8196], ["N", "2a", 0, 0, 0], ["N", "4h", 0, 0.2556, 0.5]], "relaxed_in": "r²SCAN+rVV10", "starting_structure": "a calculated one from the Alexandria database"}, "ground_state": {"method": "r²SCAN+rVV10", "program": "dft", "energy_above_hull_meV_per_atom": 110}, "notes_on_the_results": {"notes": ["By their coarse meshes of k-points, the list's energies can be several meV off.", "The magnetic order is undecided, since no order with opposed spins was tried. The values are for parallel spins.", "This is the lowest state found from two collinear starts. The list's distances and energies, per As or N atom, are from rougher runs with fewer k-points, on the structure relaxed from parallel spins. With the two compared states relaxed and with the full k-points, the best other state lies 25 meV per As or N atom higher. Most of the moment lies outside the spheres of the atoms that count as magnetic, so these energies aren't couplings between those atoms' spins."]}}